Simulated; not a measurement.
{"material": "amorphous SiO₂/largely crystalline HfO₂ with an oxide layer of 50% Al and 50% Tm", "family": "dipole layers between amorphous silica and largely crystalline hafnia", "design": {"dopant": "Tm", "codopant": "Al", "share": 50}, "added_cations_1e14_per_cm2": {"Al": 3.63, "Tm": 3.63}, "method": "Learned potentials made this structure. NEP89 quenched the two films, and PET-MAD relaxed them, and then, with every mass set to 25 u, melted the middle of the stack at 5000 K, held it at 3200 K for 4.5 ps, cooled it to 1400 K in 9 ps and then to 100 K, and relaxed it. r²SCAN in our DFT code at 500 eV (PAW, Γ point, dipole correction) then relaxed it for up to 12 steps, towards 0.12 eV/Å. Atoms tagged 0 stayed where the potentials put them, and those tagged 2 moved as one body. The undoped stacks' and crystalline oxides' values were calculated beforehand in our DFT code, with the same PAW files. A threshold shift is the vacuum step of a blank, which is the same stack with a layer of HfO₂, less this stack's. The learned potential is poor for open 4f shells, so it melted Lu in place of Tm, and only the DFT relaxation tells the two apart. There Tm is trivalent, with its 4f electrons held in the core, so their levels are left out of the gap.", "check_against_measurements": "This method missed its check: for six elements, differences between mean shifts were 0.32 V off, where 0.25 was allowed and predicting no change gives 0.44. That supports a large change's direction, and not its size. The other quantities are unchecked. Measured with Al alone, in other stacks: +40 mV for each 10¹⁴/cm² (Suarez-Segovia et al., IEEE Electron Device Letters), and +0.12 V for 0.56 nm of its oxide (Zheng et al., IEEE Transactions on Electron Devices, 2022). No measured shift was compared for Tm.", "limits": "There is no silicon channel, gate metal or fixed charge, and the layer was put at the interface by hand. The potentials have no explicit long-range electrostatics. PET-MAD's energies favour large dipoles more than r²SCAN's do, so it probably exaggerates differences between layers. The slab's free faces can set its gap. The melt's height is fixed by an assumed volume for each oxide, which the added thickness mostly repeats.", "note": "This is one small glass. Its step scatters from glass to glass by 0.6 to 1.2 V, depending on the layer, so only the mean of many is a prediction. A state's shares are as our DFT code divides it among the atoms, and another division would give other shares.", "caution": "Some of these results are doubtful; see the notes after them.", "zero_of_the_shifts": "The blank only adds HfO₂ to HfO₂, which should shift nothing, yet its vacuum step lies 0.26 ± 0.05 V from that of the stack with no layer, for an unknown cause. So the zero of these shifts is unsure by about that much, and those from the blank were mostly more negative than the measured ones. This layer's mean shift is negative from the blank and positive from the stack with no layer, so the calculation doesn't show which way it moves a threshold.", "threshold_shift_of_all_cells_V": {"mean": -0.088, "standard_error": 0.086, "cells": 127, "mean_from_the_stack_with_no_layer": 0.173}, "r2SCAN": {"vacuum_step_hafnia_less_silica_eV": -2.296, "slab_gap_eV": 3.045, "highest_filled_state_shares": {"O": 0.95, "Si": 0.05, "Hf": 0.0, "Tm": 0.01, "Al": 0.0}, "lowest_empty_state_shares": {"O": 0.4, "Si": 0.0, "Hf": 0.6, "Tm": 0.0, "Al": 0.0}, "threshold_shift_V": 0.901, "largest_force_left_eV_per_angstrom": 0.081, "dopants": {"Al": {"effective_coordination_number": 4.53, "oxygen_bond_angstrom": 1.827, "share_of_its_oxygens_on_Si": 0.24, "share_of_its_oxygens_on_Hf": 0.59}, "Tm": {"effective_coordination_number": 4.69, "oxygen_bond_angstrom": 2.195, "share_of_its_oxygens_on_Si": 0.39, "share_of_its_oxygens_on_Hf": 0.5}}, "Si_O_Si_bridges": 43, "oxygens_on_one_Si": 10, "O_O_bonds": 0}, "structure_from_the_learned_potentials": {"cell_angstrom": [10.5, 10.5, 29.0], "elements": "O O Si O Si O O O O O Si Si O O O O O O O Si O O Si O O O O O Si O O O O Si O Si O Si O O Si O O O Si O O O Si O Si Si Si Si Si O O O O O O O O O Si Si Si Si O Si O Si O O O Hf O O O O O O O Hf Hf O O O O O Hf Hf O O O O O O Hf Hf O O Hf O Hf O O Hf Hf O Hf Hf O O Hf O Hf O O Hf O O O O O O Hf O Hf O O Hf O O O Hf O Hf Hf O O Hf Hf O O O Tm O O Tm O O Tm O Al Tm O O O Al O O Al Al", "tags": "11101100100001111100010011001010101110101001101101000000001100000111111121221212111222211121221111211111122112211222122221212222112211121122211211111111111111111111", "positions_angstrom": [[1.712, 3.303, 12.487], [10.384, 4.666, 9.748], [1.124, 0.666, 9.285], [2.556, 7.418, 8.808], [2.308, 1.922, 11.828], [8.846, 1.823, 13.37], [2.048, 0.667, 7.981], [3.734, 3.728, 6.047], [1.269, 9.661, 9.889], [0.396, 8.59, 7.763], [4.088, 7.032, 8.458], [5.14, 9.681, 6.928], [4.251, 5.845, 7.37], [2.526, 8.597, 13.642], [4.039, 9.574, 11.711], [8.825, 2.246, 10.884], [0.494, 7.215, 10.123], [0.181, 5.542, 12.188], [7.866, 5.01, 7.658], [4.957, 4.532, 6.732], [5.914, 10.472, 8.13], [8.096, 0.018, 9.596], [1.022, 4.642, 8.621], [4.654, 8.32, 7.668], [3.886, 1.99, 11.547], [6.214, 8.905, 10.229], [7.579, 8.41, 7.959], [7.849, 2.363, 8.398], [8.041, 2.698, 12.246], [9.134, 9.117, 5.886], [2.057, 0.671, 12.863], [1.551, 3.405, 7.709], [7.099, 4.322, 9.991], [1.189, 8.236, 9.111], [5.727, 7.595, 12.424], [10.095, 6.011, 10.699], [6.46, 2.332, 12.001], [7.139, 3.821, 8.478], [2.766, 5.788, 11.851], [9.204, 5.132, 5.515], [1.612, 4.949, 12.648], [6.347, 9.361, 5.853], [3.873, 10.435, 6.255], [2.492, 4.798, 9.505], [5.6, 9.069, 11.717], [7.524, 7.031, 5.772], [4.778, 4.371, 11.313], [10.176, 1.201, 8.84], [2.306, 0.413, 6.397], [4.687, 3.233, 13.725], [7.704, 5.474, 6.11], [7.001, 9.549, 8.953], [0.225, 5.644, 5.903], [2.143, 3.384, 6.167], [7.676, 8.526, 6.334], [5.615, 3.677, 7.949], [6.231, 4.824, 5.703], [2.024, 1.841, 5.664], [4.61, 6.425, 9.886], [1.592, 1.695, 10.424], [0.423, 7.21, 5.447], [0.58, 5.734, 7.497], [1.295, 9.807, 5.732], [1.266, 4.502, 5.338], [0.193, 8.676, 6.172], [3.621, 5.289, 10.569], [4.999, 2.975, 12.179], [8.713, 1.507, 9.46], [8.627, 6.535, 10.722], [5.893, 10.291, 14.277], [6.405, 10.107, 12.712], [3.173, 9.92, 13.086], [9.064, 6.757, 21.827], [7.122, 3.129, 18.911], [7.315, 9.51, 23.6], [5.567, 8.221, 23.221], [3.731, 0.193, 19.979], [2.069, 4.237, 21.637], [7.013, 8.368, 18.847], [3.818, 1.827, 23.659], [8.998, 0.06, 17.868], [4.275, 0.043, 14.139], [2.01, 10.46, 17.804], [9.071, 2.979, 23.225], [0.316, 0.393, 22.126], [5.572, 4.229, 21.64], [0.32, 1.827, 23.654], [3.629, 5.205, 16.263], [1.594, 7.5, 18.677], [9.798, 2.384, 19.089], [9.065, 8.222, 23.219], [8.89, 9.412, 19.426], [3.812, 9.512, 23.595], [7.316, 7.07, 23.647], [3.752, 5.416, 19.977], [0.304, 10.243, 19.849], [3.854, 2.089, 16.275], [9.436, 7.599, 18.573], [7.316, 5.638, 22.121], [10.28, 2.091, 14.67], [7.322, 0.12, 20.073], [4.051, 8.262, 19.188], [5.557, 9.646, 19.475], [4.128, 3.043, 19.108], [2.157, 9.287, 19.442], [3.814, 7.072, 23.647], [3.816, 4.267, 23.593], [2.185, 4.019, 19.606], [0.249, 1.259, 17.828], [0.312, 9.513, 23.591], [3.815, 5.64, 22.121], [7.657, 6.578, 18.137], [7.334, 5.521, 19.973], [7.32, 1.825, 23.662], [3.817, 0.393, 22.133], [0.318, 4.268, 23.588], [3.437, 6.677, 17.948], [5.57, 9.48, 21.642], [2.067, 6.76, 21.823], [5.571, 2.976, 23.227], [2.069, 1.508, 21.839], [6.188, 3.551, 16.171], [5.566, 6.754, 21.83], [3.477, 7.848, 16.482], [2.064, 9.483, 21.637], [9.069, 4.232, 21.637], [2.069, 2.979, 23.223], [5.57, 1.504, 21.846], [3.571, 1.374, 18.012], [9.222, 1.838, 16.249], [9.067, 1.508, 21.841], [7.318, 0.391, 22.134], [0.336, 5.157, 19.992], [10.436, 3.974, 14.606], [5.414, 6.215, 14.647], [2.065, 8.224, 23.216], [8.037, 6.84, 13.534], [5.577, 4.33, 19.48], [0.316, 5.642, 22.115], [7.321, 4.266, 23.595], [9.06, 9.483, 21.64], [8.938, 4.001, 19.578], [1.608, 4.49, 15.976], [0.317, 7.072, 23.643], [5.489, 0.508, 18.001], [1.172, 2.433, 16.276], [7.292, 1.634, 17.243], [5.544, 5.77, 17.968], [9.191, 5.173, 18.042], [7.004, 5.707, 11.562], [0.292, 6.01, 16.272], [6.355, 1.105, 15.142], [8.956, 5.53, 14.765], [7.42, 6.079, 16.231], [5.157, 2.479, 15.207], [3.421, 6.973, 14.617], [1.822, 5.1, 17.974], [1.81, 2.248, 18.86], [2.033, 5.341, 14.161], [5.646, 5.25, 16.13], [6.295, 8.916, 15.002], [8.038, 4.233, 12.804], [6.531, 7.457, 14.07], [0.239, 6.308, 18.165]]}, "structure_after_r2SCAN": {"cell_angstrom": [10.5, 10.5, 29.0], "elements": "O O Si O Si O O O O O Si Si O O O O O O O Si O O Si O O O O O Si O O O O Si O Si O Si O O Si O O O Si O O O Si O Si Si Si Si Si O O O O O O O O O Si Si Si Si O Si O Si O O O Hf O O O O O O O Hf Hf O O O O O Hf Hf O O O O O O Hf Hf O O Hf O Hf O O Hf Hf O Hf Hf O O Hf O Hf O O Hf O O O O O O Hf O Hf O O Hf O O O Hf O Hf Hf O O Hf Hf O O O Tm O O Tm O O Tm O Al Tm O O O Al O O Al Al", "tags": "11101100100001111100010011001010101110101001101101000000001100000111111121221212111222211121221111211111122112211222122221212222112211121122211211111111111111111111", "positions_angstrom": [[1.688, 3.25, 12.378], [10.306, 4.643, 9.661], [1.058, 0.631, 9.226], [2.556, 7.418, 8.808], [2.222, 1.864, 11.702], [8.546, 1.561, 13.264], [2.048, 0.667, 7.981], [3.734, 3.728, 6.047], [1.249, 9.657, 9.894], [0.396, 8.59, 7.763], [4.088, 7.032, 8.458], [5.14, 9.681, 6.928], [4.251, 5.845, 7.37], [2.272, 8.518, 13.468], [3.938, 9.451, 11.598], [8.853, 2.223, 10.848], [0.453, 7.194, 10.084], [0.061, 5.45, 12.06], [7.866, 5.01, 7.658], [4.957, 4.532, 6.732], [5.914, 10.472, 8.13], [8.053, 0.014, 9.654], [1.022, 4.642, 8.621], [4.654, 8.32, 7.668], [3.784, 1.892, 11.333], [6.189, 8.841, 10.198], [7.579, 8.41, 7.959], [7.849, 2.363, 8.398], [7.9, 2.548, 12.133], [9.134, 9.117, 5.886], [1.962, 0.597, 12.712], [1.551, 3.405, 7.709], [7.083, 4.28, 9.995], [1.189, 8.236, 9.111], [5.561, 7.464, 12.371], [10.006, 5.992, 10.593], [6.35, 2.179, 11.763], [7.139, 3.821, 8.478], [2.707, 5.749, 11.915], [9.204, 5.132, 5.515], [1.469, 4.858, 12.544], [6.347, 9.361, 5.853], [3.873, 10.435, 6.255], [2.43, 4.8, 9.557], [5.5, 8.939, 11.657], [7.524, 7.031, 5.772], [4.691, 4.293, 11.304], [10.108, 1.095, 8.724], [2.306, 0.413, 6.397], [4.587, 2.921, 13.603], [7.704, 5.474, 6.11], [7.001, 9.549, 8.953], [0.225, 5.644, 5.903], [2.143, 3.384, 6.167], [7.676, 8.526, 6.334], [5.615, 3.677, 7.949], [6.231, 4.824, 5.703], [2.024, 1.841, 5.664], [4.566, 6.395, 9.904], [1.416, 1.717, 10.346], [0.423, 7.21, 5.447], [0.58, 5.734, 7.497], [1.295, 9.807, 5.732], [1.266, 4.502, 5.338], [0.193, 8.676, 6.172], [3.572, 5.277, 10.605], [4.903, 2.818, 12.039], [8.703, 1.478, 9.426], [8.543, 6.528, 10.675], [5.688, 10.033, 14.237], [6.278, 9.938, 12.708], [3.012, 9.799, 12.925], [8.595, 6.193, 21.641], [6.65, 2.612, 18.8], [6.846, 8.946, 23.414], [5.098, 7.657, 23.035], [3.278, -0.308, 19.797], [1.6, 3.673, 21.451], [6.58, 7.892, 18.674], [3.35, 1.263, 23.473], [8.588, -0.5, 17.668], [4.09, -0.16, 14.041], [1.589, 9.961, 17.602], [8.602, 2.414, 23.039], [-0.153, -0.171, 21.94], [5.104, 3.665, 21.454], [-0.149, 1.263, 23.468], [3.28, 4.814, 16.131], [1.148, 6.989, 18.557], [9.242, 1.848, 18.811], [8.596, 7.658, 23.033], [8.45, 8.894, 19.251], [3.343, 8.947, 23.409], [6.847, 6.506, 23.461], [3.304, 4.899, 19.809], [-0.143, 9.741, 19.684], [3.516, 1.716, 16.101], [9.005, 7.069, 18.485], [6.847, 5.074, 21.935], [10.007, 1.658, 14.536], [6.873, -0.374, 19.876], [3.606, 7.762, 19.056], [5.102, 9.152, 19.282], [3.664, 2.558, 18.891], [1.716, 8.795, 19.253], [3.345, 6.508, 23.461], [3.347, 3.703, 23.406], [1.754, 3.496, 19.42], [-0.152, 0.753, 17.636], [-0.157, 8.948, 23.405], [3.346, 5.076, 21.935], [7.214, 6.103, 17.99], [6.881, 4.997, 19.804], [6.852, 1.261, 23.476], [3.348, -0.171, 21.947], [-0.151, 3.704, 23.402], [2.998, 6.207, 17.796], [5.101, 8.916, 21.456], [1.598, 6.196, 21.637], [5.102, 2.411, 23.041], [1.6, 0.943, 21.652], [5.816, 3.262, 16.108], [5.097, 6.19, 21.644], [2.983, 7.47, 16.396], [1.595, 8.919, 21.451], [8.6, 3.668, 21.451], [1.6, 2.415, 23.037], [5.101, 0.94, 21.659], [3.147, 0.903, 17.779], [8.916, 1.303, 16.076], [8.598, 0.944, 21.655], [6.849, -0.174, 21.948], [-0.127, 4.632, 19.793], [10.17, 3.551, 14.467], [5.025, 5.978, 14.529], [1.596, 7.66, 23.03], [7.757, 6.574, 13.527], [5.121, 3.843, 19.265], [-0.153, 5.078, 21.929], [6.852, 3.702, 23.409], [8.592, 8.919, 21.454], [8.469, 3.487, 19.384], [1.263, 4.1, 15.803], [-0.152, 6.508, 23.457], [5.04, 0.02, 17.819], [0.846, 2.007, 16.155], [7.002, 1.074, 17.216], [5.126, 5.368, 17.838], [8.719, 4.656, 17.842], [6.916, 5.668, 11.526], [-0.108, 5.567, 16.175], [6.125, 0.812, 15.148], [8.629, 5.135, 14.679], [7.002, 5.776, 16.067], [4.885, 2.15, 15.125], [3.057, 6.822, 14.443], [1.417, 4.594, 17.81], [1.343, 1.718, 18.736], [1.658, 5.196, 14.106], [5.209, 4.916, 15.967], [6.003, 8.646, 14.974], [7.86, 4.046, 12.774], [6.244, 7.176, 14.073], [-0.2, 5.784, 18.046]]}, "notes_on_the_results": {"known_limit": "Where our DFT code holds a lanthanide's 4f shell in the core, it uses pslibrary's PAW files with an added f projector. That projector was set by agreement with VASP, so a repeat in VASP isn't wholly independent. "}, "run_times": ["melt and quench of 2 cells with the learned potential PET-MAD, 64 runs (164 atoms): 3,037 to 5,929 s each on 4 vCPUs (AMD EPYC, Intel Xeon).", "r²SCAN relaxation in our DFT code, 127 runs (164 atoms): 94 to 840 s each on 16 vCPUs (AMD EPYC, Intel Xeon).", "HSE06 single point in our DFT code, 4 runs (164 atoms): 530 to 1,198 s each on 16 vCPUs (AMD EPYC, Intel Xeon)."]}